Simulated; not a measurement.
{"formula": "Cs2S2O6", "space_group": "P6_3mc", "property": "surface energy and band edges", "of": {"face": "(1 0 -1 0)", "termination": "half a plane of Cs, with O at 0.42 Å beneath it as cut"}, "method": {"name": "r²SCAN on a slab, with HSE06 for the band edges that are marked so", "program": "dft", "known_error": "In our tests on ten faces, ionisation energies were on average 0.4 eV off in HSE06 and 0.8 in r²SCAN, and up to 1.1 and 1.7 too low (MgO), and seven faces' affinities 0.3 and 0.4 eV off on average, and up to 0.9 and 1.2; the surface energy is untested."}, "notes": ["The cut leaves half of one plane on each side, and a face that ends in a whole plane can have very different values.", "The cut breaks 18.9 Cs–O (3.16 to 3.28 Å) bonds per nm², for the two new faces together.", "The slab is bare and stoichiometric. A learned potential (PET-OMat) chose its cut and starting positions, from which r²SCAN relaxed it, with its middle held. A reconstruction may have been missed.", "The remaining notes are on the crystal's structure and ground state.", "The gap in r²SCAN is typically 20 to 30% too narrow, by our tests."], "caution": "Some of these results are doubtful; see the notes after them.", "values": {"surface_energy_J_per_m2": 0.2, "ionisation_energy_eV": 5.91, "electron_affinity_eV": -0.2, "ionisation_energy_hse06_eV": 6.59, "electron_affinity_hse06_eV": -0.36, "tensile_surface_stress_averaged_over_directions_N_per_m": 0.1, "outer_atoms_move_out_from_slab_middle_A": {"Cs": -0.29}}, "structure": {"cell": {"a": 6.349, "c": 11.672}, "sites": [["Cs", "2a", 0, 0, 0], ["Cs", "2b", "1/3", "2/3", 0.2395], ["S", "2b", "1/3", "2/3", 0.7207], ["S", "2b", "1/3", "2/3", 0.9053], ["O", "6c", 0.2044, 0.7956, 0.6909], ["O", "6c", 0.4619, 0.5381, 0.9376]], "relaxed_in": "r²SCAN", "starting_structure": "a measured one from the Crystallography Open Database", "slab": {"atoms": 60, "thickness_A": 16.5, "surface_cell": {"a": 6.35, "b": 11.67, "gamma": 90.0}}}, "ground_state": {"method": "r²SCAN", "program": "dft", "energy_above_hull_meV_per_atom": 18, "magnetic_order": "none"}, "notes_on_the_results": {"notes": ["Those differ slightly, which adds to the error of any difference between the runs, and can by itself fail a check.", "The gap is wider than any in our tests, so the band edges may be off by more than in those.", "Another cut of this face gives 0.18 J/m²."]}, "run_times": {"this_property": ["The learned potential PET-OMat, first guess at the structure, which DFT may not use (20 atoms): 15 s on 4 vCPUs (AMD EPYC).", "The learned potential PET-OMat, screening and relaxations of candidate slabs, 5 runs (at most 128 atoms): from 1.8 min (1 face) to 15 min (12 faces) on 16 vCPUs (AMD EPYC), summing to 32 min.", "r²SCAN relaxation in a fixed cell, 6 runs (cell with vacuum): from 37 s (40 atoms, 6 k-points, 7 steps) to 1.8 min (120 atoms, 4 k-points, 6 steps) on 16 vCPUs (AMD EPYC), summing to 5.8 min.", "r²SCAN single point, 22 runs: from 10 s (40 atoms, 24 k-points) to 10 min (200 atoms, 20 k-points, cell with vacuum) on 16 vCPUs (AMD EPYC), summing to 44 min.", "r²SCAN single point, 8 runs: from 8 s (20 atoms, 48 k-points) to 59 s (40 atoms, 20 k-points) on 4 vCPUs, summing to 3.5 min.", "r²SCAN single point (200 atoms, 25 k-points, cell with vacuum): 8.9 min on 32 vCPUs (AMD EPYC).", "r²SCAN single point with band energies, 3 runs (cell with vacuum): from 55 s (60 atoms, 8 k-points, bands at 14 k-points) to 2.8 min (120 atoms, 4 k-points, bands at 12 k-points) on 16 vCPUs (AMD EPYC), summing to 4.8 min.", "r²SCAN single point with band energies, 2 runs (20 atoms, bands at 1 k-point): 10 s (18 k-points) and 10 s (32 k-points) on 4 vCPUs (AMD EPYC).", "HSE06 single point (20 atoms, 18 k-points): 11 s on 16 vCPUs (AMD EPYC).", "HSE06 single point, 3 runs (4 k-points, cell with vacuum): from 40 s (40 atoms) to 4.0 min (80 atoms) on 16 vCPUs (AMD EPYC), summing to 5.5 min.", "r²SCAN single point (40 atoms, 16 k-points, cell with vacuum): 1.7 min on 4 vCPUs (Intel Xeon).", "r²SCAN single point (40 atoms, 81 k-points, cell with vacuum): 53 s on 16 vCPUs (AMD EPYC).", "Together these used 30 vCPU-hours.", "These runs were for 9 cuts of its faces together."]}}